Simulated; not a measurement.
{"formula": "AuInS", "space_group": "P2_1/c", "property": "point defect", "of": {"defect": "Sn on In's site"}, "method": {"name": "HSE06 supercell at one k-point, with the atoms held where r²SCAN left them after a search in PBEsol, and corrected for its size", "program": "VASP 6.6.1, with our DFT code for the band gap and the permittivities, and pydefect 0.10.1 for the correction"}, "notes": ["Charges from +1 to −1 were calculated, in a supercell of 48 atoms whose images lie 9.9 Å apart. There, at one mean-value k-point, away from Γ, VASP relaxed eleven defect structures with PBEsol, and then, with r²SCAN, the best at each charge that the defect held. A relaxation stops, often at its first step in the second functional, once it is predicted to gain under 4 meV more in the first or 8 meV in the second, and that gain is counted. One that runs out of steps may have up to 50 meV left. The size correction (after Kumagai and Oba) uses a static permittivity of 12 to 25 by axis.", "VASP then ran HSE06 on three of the defect's structures and on the perfect cell, with the atoms held. Those are the states that were stable in r²SCAN or might become so, and the hybrid hasn't tested any other charge. The valence-band top is the perfect cell's highest level, moved by r²SCAN's step from its k-point to the true top, and the gap of 1.4 eV is HSE06's by our DFT code. These values leave out spin–orbit coupling, which hardly changes the ground state's gap.", "Only the nearest neighbours are listed, so longer bonds may be left out.", "A shallow level's depth isn't the hybrid's own, since the model takes its mass and permittivity from the study in r²SCAN.", "The remaining notes are on the crystal's structure and ground state.", "The gap in r²SCAN is typically 20 to 30% too narrow, by our tests."], "values": {"host_band_gap_eV": 1.39, "stable_charges": [1, 0], "transition_levels": [{"charges": "+1/0", "above_valence_band_eV": 1.37, "below_conduction_band_eV": 0.02, "kind": "shallow donor"}]}, "structure": {"cell": {"a": 6.608, "b": 6.419, "c": 7.206, "beta": 114.58}, "sites": [["Au", "4e", 0.2342, 0.2417, 0.2561], ["In", "4e", 0.3674, 0.6139, 0.1963], ["S", "4e", 0.1397, 0.6263, 0.8017]], "relaxed_in": "r²SCAN", "starting_structure": "a calculated one from the Alexandria database"}, "ground_state": {"method": "r²SCAN", "program": "our DFT code", "energy_above_hull_meV_per_atom": 42, "magnetic_order": "none"}, "notes_on_the_results": {"notes": ["As the Fermi level rises through the gap, the defect's charge goes from +1 to 0. (+1/0) is shallow: no deeper state of its electron was found, and a hydrogen-like model with a calculated band mass of 0.41 free-electron masses binds it by roughly 0.018 eV. No negative state was found to be stable in the gap (though the crossing (+1/−1) lies only 0.04 eV inside the conduction band).", "Counting from the valence-band top, the study from r²SCAN's energies, in the same gap, has (+1/0) shallow, about 0.018 eV from the conduction-band bottom by a hydrogen-like model.", "At a charge of +1, it has 2 S at 2.50 to 2.53 Å and 2 Au at 2.62 Å, where In had 2 S at 2.56 to 2.61 Å and 2 Au at 2.64 Å."], "on_the_method": {"known_error": "Twenty donors' levels were 0.13 eV from measured ones on average, but the eight deeper than 0.1 eV were 0.3 off and the worst 1.2."}}, "run_times": {"this_property": ["Our DFT code, r²SCAN single point (12 atoms, 36 k-points): 12 s on 4 vCPUs (Intel Xeon).", "Our DFT code, HSE06 single point with band energies (12 atoms, 64 k-points, bands at 7 k-points): 3.3 min on 16 vCPUs (AMD EPYC).", "Our DFT code, r²SCAN single point with band energies (12 atoms, 80 k-points, bands at 4 k-points): 20 s on 4 vCPUs (Intel Xeon).", "Our DFT code, r²SCAN DFPT Γ-point phonons, permittivity and Born charges with their ground state (12 atoms, 90 k-points, 7×7×7 k-mesh for the density and further k-points of its own for the field's response): 2.1 min on 16 vCPUs (AMD EPYC).", "pydefect, finite-size charge corrections, 13 runs: 2 s each on 4 vCPUs, summing to 26 s.", "Its runs, timed or not, include those on the perfect crystal, and the semilocal search for the defect's structures."]}}